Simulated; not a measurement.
{"fragment": "IrF", "formula": "IrF", "covered_by": "I*, 3 in the cell, or 2.9 a nm²", "face": "Ir(111)", "about": "Part of a network of reactions for the thermal atomic layer deposition of Ir on itself. The slab was cut from the crystal at rev-vdW-DF2's lattice (a = 3.859 Å), and is 11.1 Å thick, with its lowest 67% of atoms held. In rev-vdW-DF2's tests of this slab with Cl, CO and an adatom, a finer k-mesh than the energies' moved an energy of adsorption by up to 0.02 eV (1.0%), a wider cell (where the site was the same) by 0.05 eV (2.3%), and more held layers by 0.06 eV (2.9%), where the percentages are of those energies' mean size.", "method": "Plane-wave PAW DFT in our DFT code. rev-vdW-DF2 made the structures and vibrations, from starts that learned potentials proposed, and r²SCAN+rVV10, optB88-vdW and RPBE are single points on those structures. optB88-vdW is close kin to rev-vdW-DF2, so their agreement shows little. RPBE has no dispersion, so it binds large fragments too weakly, to the slab and to each other. A star marks what is adsorbed. Energies are electronic, with no zero-point energy unless they say so. PET-MAD ran with D3 dispersion. The slab is Ir96, with its lowest 64 atoms held, in a cell of 1.03 nm² by 27.5 Å, with a dipole correction. Its k-mesh is 2×2 shifted for structures and 3×3 shifted for energies, which are extrapolated from a Gaussian smearing of 0.2 eV. Each energy had a search for lower electronic states. rev-vdW-DF2's also tested for a magnet, and the other methods have spin only where it found one. In a bond or a structure the slab's atoms are marked (s) and the layer's (l), and z is from the slab's highest atom under the layer alone. Atoms count as bonded within 1.22 times the sum of their covalent radii plus 0.1 Å, and hollows of different stacking aren't told apart. Wavenumbers are with the slab held still, so by the reduced mass the stretch of a bond to one of its atoms is too low, by up to about half where that atom is much the lighter. The layer is held still too, so the stretch of a heavy atom's bond to one of its light atoms can be several times too low. The layer's copies are spectators, and whatever the equation names is added to them. Every structure has that same count, which stay whole on the slab but are arranged anew, and its energy is taken against the layer alone, as its own search arranged it, which needn't be the lowest way. What is added can squeeze the spectators into the rest of a small cell, which can cost more than on a wide face at this coverage. Only a metal atom that is added, bare or in a complex, may bond to spectators, and not if one of its ligands is their like. Any other bond to one counts as another species, and so as another step. Whether such a layer would form, or last at a process's temperature, isn't tested here.", "the_layer_alone_in_rev-vdW-DF2": {"copies_by_their_bonds": {"I to 3 Ir": 3}}, "known_errors": ["Against 9 binding energies of H, O and small molecules on Ru, Rh and Ir, derived from measurements, the mean absolute error was 0.33 eV (29% of the mean size) in rev-vdW-DF2, 0.49 (43%) in r²SCAN+rVV10, 0.33 (29%) in optB88-vdW and 0.29 (25%) in RPBE. In rev-vdW-DF2, all of them were too strong. RPBE's error is mostly that of NH₃ and two alkanes, which it binds too weakly or not at all. In rev-vdW-DF2, 7 differences between them of over 0.2 eV (0.61 on average) were 25% off, and 100% had the right sign. So rev-vdW-DF2 missed our pass mark (0.2 eV and 25%, with differences under 50% off and 85% right in sign). Trends between faces are barely tested. No measured case had a halogen, a precursor or a large ligand, or was on Mo or a compound.", "In all 26 whole reactions that were checked against tabulated enthalpies (of metal halides, carbonyls and RuO₄), all four methods put the way from the gaseous precursor to the film too far uphill, by a mean 1.6 to 1.9 eV a molecule (47% to 57% of the mean size). Their spread doesn't show this error, and how it's shared among the steps is unknown.", "That check is of clean faces. Among spectators only two values were checked, water's binding among O on Ru and CO's barrier to burning among O on Rh (with 0.44 of a layer, against the measured 0.5), and the mean absolute error was 0.18 eV (20% of the mean size) in rev-vdW-DF2, 0.33 (37%) in r²SCAN+rVV10, 0.18 (21%) in optB88-vdW and 0.27 (30%) in RPBE. These are too few for a pass.", "A lower arrangement may exist. A fragment that is no step's reactant has seldom had such a start.", "Of 161 random states and tops on covered faces, a search twice as long from another seed found one lower by over 0.1 eV for 29 (18%), by 1.12 eV at most, and only a higher one for 25. It found one for 1 of the 2 that had none.", "In 14 random cases with no spin in the narrower cells, VASP's r²SCAN+rVV10 gave the saddles' heights over their two ends within 0.008 eV of this program's on average (1.0% of their mean size), and 0.04 eV at worst."], "search": "The learned potential PET-MAD relaxed 56 starts, and then 32 changes to the lowest. Another learned potential relaxed the lowest again. DFT relaxed 3 of the proposed structures.", "reaction": "Ir(solid) + HF(g) → IrF* + 0.5 H2(g)", "its_energy_eV": {"covered": {"rev-vdW-DF2": 0.75, "r²SCAN+rVV10": 0.71, "optB88-vdW": 0.6, "RPBE": 0.83, "range": "0.23 eV, 32% of their mean size (0.15 eV without RPBE)", "signs": "agree"}, "clean": {"rev-vdW-DF2": 0.7, "r²SCAN+rVV10": 0.65, "optB88-vdW": 0.57, "RPBE": 0.7}}, "rise_from_the_clean_face_eV": {"rev-vdW-DF2": 0.05, "r²SCAN+rVV10": 0.05, "optB88-vdW": 0.03, "RPBE": 0.13, "range": "0.10 eV, of values near zero (0.02 eV without RPBE)", "signs": "too near zero to tell"}, "in_rev-vdW-DF2": {"bonded": "Ir to 3 Ir", "bonded_on_the_clean_face": "Ir to 3 Ir", "bonds_to_the_slab_Å": {"Ir1–Ir(s)": [2.46, 2.46, 2.47]}, "own_bonds_Å": {"Ir1–F2": 1.9}, "bader_charge_e": -0.24, "bader_charges_e": {"Ir1": 0.35, "F2": -0.58}, "work_function_eV": {"the_layer_alone": 4.5, "with_it": 4.98}, "wavenumbers_cm-1": "67 68 115 116 159 585", "to_the_nearest_spectators_Å": ["Ir1–I(l) 4.19", "Ir1–I(l) 4.20", "Ir1–I(l) 4.22"], "structure_Å": "Ir1 0.00 0.00 1.87; F2 0.00 -0.01 3.76; Ir(s) -1.44 -0.79 0.03; Ir(s) 1.41 -0.82 0.02; Ir(s) 0.00 1.65 0.03; I(l) -1.40 -3.93 2.21; I(l) 4.11 0.79 2.21; I(l) -2.74 3.19 2.21"}, "run_times": ["a search for a fragment's layers with the learned potential PET-MAD (106 atoms): 1,643 s on 16 vCPUs (AMD EPYC).", "anneals by molecular dynamics, and relaxations with a learned potential, and not DFT (99 atoms): 94 s on one shared H100.", "relaxations with a learned potential, and not DFT, 2 runs (99 to 101 atoms): 1 to 2 s each on one shared H100.", "rev-vdW-DF2 relaxation of a slab in our DFT code, 7 runs (99 to 101 atoms): 97 to 515 s each on 16 vCPUs (AMD EPYC, Intel Xeon).", "rev-vdW-DF2 single point on a slab in our DFT code, with a search for lower electronic states, 3 runs (99 to 101 atoms): 75 to 784 s each on 16 vCPUs (AMD EPYC, Intel Xeon).", "a search for a fragment's poses with the learned potential PET-MAD (98 atoms): 135 s on 16 vCPUs (AMD EPYC).", "a search for a fragment's poses among spectators with the learned potential PET-MAD (101 atoms): 196 s on 16 vCPUs (AMD EPYC).", "r²SCAN+rVV10 single point on a slab in our DFT code, with a search for lower electronic states, 2 runs (99 to 101 atoms): 276 to 286 s each on 16 vCPUs (AMD EPYC).", "optB88-vdW single point on a slab in our DFT code, with a search for lower electronic states, 2 runs (99 to 101 atoms): 90 to 155 s each on 16 vCPUs (AMD EPYC).", "RPBE single point on a slab in our DFT code, with a search for lower electronic states, 2 runs (99 to 101 atoms): 61 to 128 s each on 16 vCPUs (AMD EPYC, Intel Xeon).", "rev-vdW-DF2 force constants of an adsorbate by finite differences in our DFT code (101 atoms): 889 s on 16 vCPUs (Intel Xeon)."]}